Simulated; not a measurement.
{"formula": "LiRhCl4", "space_group": "P2/m", "property": "electric field gradients and quadrupole couplings", "method": {"name": "r²SCAN+rVV10", "program": "dft", "known_error": "In our tests on 74 crystals, 83 quadrupole couplings of various elements lay typically 10% from the measured ones, and within 25% four times in five, though small ones can be far off."}, "notes": ["The gradients are for atoms at rest. Vzz is the tensor's principal value of largest size. A coupling is the size of eQVzz/h, for the isotope's tabulated quadrupole moment Q (Stone, IAEA, INDC(NDS)-0833, 2021). A site's number counts its element's sites in the structure's order.", "The remaining notes are on the crystal's structure and ground state.", "In our tests on compounds of Rh, Ir, Pd, Pt or Au with oxygen or a halogen, the gap in r²SCAN+rVV10 was typically 30 to 50% narrower than HSE06's, which may itself be too wide."], "values": {"sites": {"Li": {"Vzz_1e21_V_per_m2": 0.098, "asymmetry": 0.24, "isotope": "7Li", "quadrupole_coupling_size_MHz": 0.095, "highest_NQR_line_MHz": 0.048}, "Rh": {"Vzz_1e21_V_per_m2": -8.49, "asymmetry": 0.06}, "Cl1": {"Vzz_1e21_V_per_m2": -19.2, "asymmetry": 0.38, "Vzz_axis": "towards a neighbouring Li", "isotope": "35Cl", "quadrupole_coupling_size_MHz": 38.0, "highest_NQR_line_MHz": 19.5}, "Cl2": {"Vzz_1e21_V_per_m2": 19.7, "asymmetry": 0.08, "Vzz_axis": "towards a neighbouring Rh", "isotope": "35Cl", "quadrupole_coupling_size_MHz": 38.9, "highest_NQR_line_MHz": 19.4}}}, "structure": {"cell": {"a": 5.572, "b": 3.499, "c": 6.149, "beta": 90.8}, "sites": [["Li", "1a", 0, 0, 0], ["Rh", "1f", 0, 0.5, 0.5], ["Cl", "2m", 0.2335, 0, 0.6488], ["Cl", "2n", 0.2395, 0.5, 0.1873]], "relaxed_in": "r²SCAN+rVV10", "starting_structure": "a calculated one from the Alexandria database"}, "ground_state": {"method": "r²SCAN+rVV10", "program": "dft", "energy_above_hull_meV_per_atom": 27, "magnetic_order": "none"}, "notes_on_the_results": {"notes": ["By Löwdin's projections, Cl1's p orbital along the axis of Vzz holds 1.96 electrons, and the two across it 1.65 each on average; Cl2's p orbital along the axis of Vzz holds 1.61 electrons, and the two across it 1.95 each on average. These counts move charge from anions to cations, so they compare only between sites with like neighbours, and to about 0.03 electron. In our tests such counts followed large changes of a gradient, but not always those of about 10%."]}, "run_times": {"this_property": ["r²SCAN+rVV10 single point with electric field gradients (6 atoms, 320 k-points): 7 s on 4 vCPUs (AMD EPYC).", "r²SCAN+rVV10 single point (6 atoms, 320 k-points): 23 s on 4 vCPUs (Intel Xeon).", "Together these used 2.0 vCPU-minutes."]}}